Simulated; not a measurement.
{"formula": "CaAlGe", "space_group": "Pnma", "property": "optical response and colour of a metal", "method": {"name": "r²SCAN", "program": "dft", "known_error": "In our tests on 21 metals, its reflectance near 633 nm missed the measured one by 4 percentage points in the median, but by 19 to 28 in copper, TiN and AuAl₂, and in an earlier test by 38 in VN."}, "notes": ["The spectrum is that of independent particles, without local fields or spin–orbit coupling. The free electrons' damping isn't calculated, but taken as 0.1 eV. The transitions between bands are smeared by 0.1 eV, and their lifetimes, which would smooth peaks and dips, are left out.", "A reflectance is a flat surface's at normal incidence, and the colour is that of its mirror reflection in daylight. They and ε are means over polarisations. The film is free-standing and has that mean ε, and the sunlight is AM1.5G. The sphere is far smaller than the wavelength, and a value for a range is a mean over photon energy.", "The lowest plasmon is taken as the first energy at which ε₁ rises through zero with an ε₂ under 2, or under 5 if that zero is sharp. The strongest peak of energy loss can lie far higher. Over 8 eV ε₁ often grazes zero, so the plasmon can be many eV wide, and another zero could have counted. Its energy hasn't been tested against measurement."], "caution": "The crystal's structure or ground state is in some doubt; see the notes after the results.", "values": {"unscreened_plasma_energy_of_free_electrons_eV": 3.69, "least_unscreened_plasma_energy_over_polarisations_eV": 2.39, "polarisation_of_plasmon_and_onset": "along c", "lowest_plasmon_eV": 13.93, "interband_onset_eV": null, "reflectance_percent": {"450 nm": 51, "550 nm": 47, "633 nm": 47, "650 nm": 48}, "permittivity_at_633_nm": {"ε1": 3.6, "ε2": 17}, "interband_ε2": {"0.5 eV": 27, "0.75 eV": 26, "1 eV": 25, "1.25 eV": 20, "1.5 eV": 17, "2 eV": 16, "3 eV": 19, "5 eV": 6.4}, "colour_CIELAB": {"L*": 75, "a*": 0, "b*": -4, "C*": 4}, "sunlight_absorbed_by_an_opaque_piece_percent": 48, "daylight_through_a_10_nm_film_percent": 27, "width_of_hyperbolic_range_eV": 0.0, "absorption_of_a_small_sphere_in_water_um2_per_um3": {"400 to 700 nm": 11, "700 to 1350 nm": 6.4}, "mean_interband_ε2_from_800_to_2500_nm": 23}, "structure": {"cell": {"a": 7.09, "b": 4.131, "c": 8.9}, "sites": [["Ca", "4c", 0.0228, 0.25, 0.1814], ["Al", "4c", 0.1404, 0.25, 0.5613], ["Ge", "4c", 0.2757, 0.25, 0.8992]], "relaxed_in": "r²SCAN", "starting_structure": "a calculated one from the Alexandria database"}, "ground_state": {"method": "r²SCAN", "program": "dft", "energy_above_hull_meV_per_atom": 60, "magnetic_order": "none"}, "notes_on_the_results": {"notes": ["The free electrons' plasma energy is 3.69 eV (2.4 along a, 4.1 along b and 4.3 along c). The plasmon is given for light polarised along c, where the crystal conducts best. That polarisation's ε₁ first rises through zero at 1.33 eV, but with an ε₂ of 25 that is too damped to count as a plasmon. The lowest zero that is sharp, or has little loss, is the plasmon at 13.93 eV.", "Up to 8 eV, the mean ε₂ of the transitions between bands has a local peak of 20 at 3.3 eV. For light polarised along c, the ε₂ of the transitions between bands is already over 1 at 0.3 eV, the lowest energy that is looked at, so no onset is given. A clear window, in which it stays under 1 just above the plasmon, is looked for only where the plasmon lies under 5 eV.", "At 633 nm, by axis, ε is 8.2 + 13i along a, 9.3 + 11i along b and −6.7 + 26i along c. Depending on the polarisation, it reflects 41% along a, 38% along b and 63% along c, a contrast of 25 points.", "The absorption of a small sphere of it in water has no strong, clear peak between 0.5 and 5 eV, but rises to 80 μm² per μm³ by 5 eV. The sphere's plasmon needs ε₁ near −3.5 and a small ε₂.", "From 1.79 eV to 3.42 eV, ε₁ is negative for one polarisation and positive for another, and that is the widest of several such stretches. But to count as hyperbolic it has to be larger in size than ε₂ in both, and no such range is 0.05 eV wide. Within that stretch it comes nearest at 2.72 eV, where ε is 9.4 + 15i along a, 9.7 + 22i along b and −7.1 + 15i along c.", "The remaining notes are on the crystal's structure and ground state.", "Another structure of this formula, one built by analogy with a form of CaGaGe, in space group P6_3/mmc, lies 42 meV per atom below the crystal."]}, "run_times": {"this_property": ["r²SCAN single point with independent-particle optics (12 atoms, 240 k-points, 120-point k-mesh for the optics, 150 bands, k·p interpolation between the k-points): 99 s on 4 vCPUs (AMD EPYC)."]}}